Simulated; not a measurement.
{"formula": "Ag5AuF6", "space_group": "C2/m", "property": "elastic stiffness", "method": {"name": "r²SCAN, from the stresses under small strains with the atoms relaxed, at 0 K", "program": "dft", "known_error": "In our tests of r²SCAN on semiconductors and insulators without moments, the bulk modulus was typically 6% from the measured one (167 crystals), and the shear modulus 4%, mostly too high (57)."}, "notes": ["The values leave out spin–orbit coupling.", "The remaining notes are on the crystal's structure and ground state.", "r²SCAN puts Cu's and Ag's filled d levels too high, so such a compound's gap is typically 1 to 2 eV too narrow, and can close."], "caution": "Some of these results are doubtful; see the notes after them.", "values": {"bulk_modulus_GPa": null, "shear_modulus_GPa": null, "young_modulus_GPa": null, "poisson_ratio": null, "elastically_stable": null, "elastic_constants_GPa": null, "density_g_per_cm3": 7.87}, "structure": {"cell": {"a": 6.181, "b": 10.077, "c": 5.788, "beta": 95.71}, "sites": [["Ag", "2a", 0, 0, 0], ["Ag", "4g", 0, 0.3627, 0], ["Ag", "4h", 0, 0.2139, 0.5], ["Au", "2d", 0, 0.5, 0.5], ["F", "4i", 0.2139, 0, 0.6352], ["F", "8j", 0.1969, 0.1761, 0.194]], "relaxed_in": "r²SCAN", "starting_structure": "a calculated one from the Alexandria database"}, "ground_state": {"method": "r²SCAN", "program": "dft", "energy_above_hull_meV_per_atom": 44, "magnetic_order": "none"}, "notes_on_the_results": {"notes": ["A strain of about 1% moves atoms by up to 0.26 Å, too far for the stresses to be taken as linear in it, so there are no reliable elastic constants. The crystal is very soft along that motion, or unstable. Atoms of the site Ag2, counting that element's sites in the structure's order, move furthest, one of them roughly along c, under the strain ε₂ = −1%, ε₄ = +1.5%, ε₆ = −0.1% (x along a and y in the plane of a and b).", "A linear fit to the stresses all the same gives, in GPa, C₁₁ = 86.8, C₁₂ = 59.2, C₁₃ = 71.6, C₂₂ = 80.6, C₂₃ = 56.9, C₃₃ = 67.4, C₄₄ = 3.5, C₅₅ = 11.9, C₆₆ = −26.6, C₁₅ = −16.8, C₂₅ = −2.9, C₃₅ = −15.0, C₄₆ = 24.5 (atoms relaxed under strains of about 1%, x along a and y in the plane of a and b). By those the crystal would be mechanically unstable, but such a fit can't show that it is. These numbers may be far off, and don't count as results."]}, "run_times": {"this_property": ["r²SCAN relaxation in a fixed cell for the elastic constants, 8 runs (12 atoms, 300 k-points): from 18 s (4 steps) to 66 s (9 steps) on 16 vCPUs (AMD EPYC), summing to 5.5 min."]}}